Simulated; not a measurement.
{"material": "amorphous SiO₂/largely crystalline HfO₂ with an oxide layer of 50% Hg and 50% Sn", "family": "dipole layers between amorphous silica and largely crystalline hafnia", "design": {"dopant": "Hg", "codopant": "Sn", "share": 50}, "added_cations_1e14_per_cm2": {"Hg": 3.63, "Sn": 3.63}, "method": "Learned potentials made this structure. NEP89 quenched the two films, and PET-MAD relaxed them, and then, with every mass set to 25 u, melted the middle of the stack at 5000 K, held it at 3200 K for 4.5 ps, cooled it to 1400 K in 9 ps and then to 100 K, and relaxed it. r²SCAN at 500 eV (PAW, Γ point, dipole correction) then relaxed it for up to 12 steps, towards 0.12 eV/Å. Atoms tagged 0 stayed where the potentials put them, and those tagged 2 moved as one body. The undoped stacks' and crystalline oxides' values were calculated beforehand in the DFT code, with the same PAW files. A threshold shift is the vacuum step of a blank, which is the same stack with a layer of HfO₂, less this stack's.", "check_against_measurements": "This method missed its check: for six elements, differences between mean shifts were 0.32 V off, where 0.25 was allowed and predicting no change gives 0.44. That supports a large change's direction, and not its size. The other quantities are unchecked. No measured shift was compared for Hg. No measured shift was compared for Sn.", "limits": "There is no silicon channel, gate metal or fixed charge, and the layer was put at the interface by hand. The potentials have no explicit long-range electrostatics. PET-MAD's energies favour large dipoles more than r²SCAN's do, so it probably exaggerates differences between layers. The slab's free faces can set its gap. The melt's height is fixed by an assumed volume for each oxide, which the added thickness mostly repeats.", "note": "This is one small glass. Its step scatters from glass to glass by 0.6 to 1.2 V, depending on the layer, so only the mean of many is a prediction. A state's shares are as the DFT code divides it among the atoms, and another division would give other shares.", "zero_of_the_shifts": "The blank only adds HfO₂ to HfO₂, which should shift nothing, yet its vacuum step lies 0.26 ± 0.05 V from that of the stack with no layer, for an unknown cause. So the zero of these shifts is unsure by about that much, and those from the blank were mostly more negative than the measured ones.", "threshold_shift_of_all_cells_V": {"mean": -0.387, "standard_error": 0.074, "cells": 104, "mean_from_the_stack_with_no_layer": -0.126}, "r2SCAN": {"vacuum_step_hafnia_less_silica_eV": 0.114, "slab_gap_eV": 0.632, "highest_filled_state_shares": {"O": 0.96, "Si": 0.0, "Hf": 0.04, "Sn": 0.0, "Hg": 0.0}, "lowest_empty_state_shares": {"O": 0.5, "Si": 0.02, "Hf": 0.01, "Sn": 0.02, "Hg": 0.44}, "threshold_shift_V": -2.042, "largest_force_left_eV_per_angstrom": 0.557, "dopants": {"Hg": {"effective_coordination_number": 2.29, "oxygen_bond_angstrom": 2.109, "share_of_its_oxygens_on_Si": 0.62, "share_of_its_oxygens_on_Hf": 0.25}, "Sn": {"effective_coordination_number": 5.52, "oxygen_bond_angstrom": 2.07, "share_of_its_oxygens_on_Si": 0.33, "share_of_its_oxygens_on_Hf": 0.56}}, "Si_O_Si_bridges": 40, "oxygens_on_one_Si": 16, "O_O_bonds": 0}, "structure_from_the_learned_potentials": {"cell_angstrom": [10.5, 10.5, 29.0], "elements": "O O O O Si O O Si Si Si O O Si O O O O Si Si O O O O O Si Si O Si O O O O O Si Si Si O Si Si Si Si O O O O O O Si O O O O O O O O O O Si Si Si O O Si O O Si O O O Si O O O O O Hf O O Hf O O O O Hf O O O O O O O Hf O Hf O Hf O O Hf O O Hf Hf Hf Hf O Hf Hf O O Hf O O Hf O O O O O O Hf Hf O Hf O O O O O Hf Hf Hf O O Hf O Hf O O Hf O O O O O O O Sn Hg Hg O Sn Sn O O O O O O Sn Hg Hg O", "tags": "10110100000110001001000101100101011111111000110110010101111011101001000121111222212212211111221112221112111221121212212121112112121222221221122211111111111111111111", "positions_angstrom": [[1.318, 5.949, 10.557], [8.428, 9.501, 7.297], [1.425, 2.558, 9.313], [8.792, 3.694, 14.195], [6.46, 1.243, 5.821], [6.533, 8.706, 15.042], [7.334, 5.438, 5.538], [0.918, 10.482, 6.335], [5.293, 10.36, 8.066], [8.407, 6.592, 5.996], [3.147, 2.494, 5.904], [5.759, 6.222, 14.274], [3.845, 1.127, 15.502], [2.041, 4.934, 5.874], [6.105, 4.55, 7.788], [6.341, 0.931, 7.413], [5.32, 10.221, 9.683], [0.314, 2.493, 8.148], [7.405, 8.448, 7.993], [2.002, 9.165, 10.011], [0.814, 1.424, 7.057], [8.409, 8.034, 5.166], [5.873, 8.886, 7.604], [4.519, 5.597, 9.522], [0.693, 5.272, 6.742], [6.128, 9.033, 10.527], [7.674, 3.473, 10.413], [3.574, 0.929, 5.949], [9.287, 2.164, 8.541], [5.234, 3.187, 10.101], [3.861, 0.274, 7.425], [3.751, 0.57, 13.973], [2.281, 0.068, 5.437], [0.609, 9.053, 9.097], [1.935, 5.299, 11.91], [5.4, 7.472, 15.229], [2.37, 0.896, 16.141], [0.286, 6.14, 9.371], [9.148, 3.379, 9.858], [2.426, 5.719, 16.853], [1.182, 10.082, 11.146], [7.872, 6.982, 7.488], [10.147, 10.115, 5.386], [5.003, 0.852, 5.151], [7.369, 8.495, 9.612], [10.245, 7.684, 9.345], [0.218, 3.897, 7.406], [6.318, 3.796, 11.23], [1.653, 1.099, 11.491], [9.927, 5.966, 5.971], [1.153, 6.205, 7.969], [5.094, 7.824, 10.912], [7.592, 0.254, 5.16], [1.007, 9.261, 12.52], [3.555, 4.084, 7.914], [6.09, 5.413, 11.449], [3.454, 5.968, 11.962], [3.935, 8.059, 14.916], [1.223, 2.554, 10.932], [6.264, 4.364, 6.156], [4.742, 6.236, 10.98], [10.38, 10.174, 10.091], [9.643, 4.938, 9.479], [4.898, 4.13, 8.828], [10.119, 2.853, 11.062], [6.743, 2.852, 5.706], [3.355, 4.049, 6.289], [2.121, 3.683, 11.634], [0.94, 9.397, 7.539], [4.732, 4.597, 5.6], [8.635, 9.6, 5.688], [6.764, 9.686, 11.861], [4.629, 9.54, 22.034], [8.456, 7.905, 20.159], [8.324, 9.347, 17.728], [3.275, 4.412, 20.192], [10.013, 4.223, 18.474], [7.398, 0.794, 23.794], [2.1, 9.538, 21.828], [0.858, 2.54, 23.416], [7.398, 7.796, 23.805], [8.868, 6.026, 18.366], [7.398, 4.289, 23.8], [4.955, 4.294, 23.842], [4.633, 0.721, 18.723], [4.954, 7.788, 23.845], [4.634, 2.542, 22.029], [5.909, 7.271, 19.68], [8.577, 0.751, 20.144], [0.732, 4.306, 20.101], [0.968, 2.777, 18.017], [0.632, 9.412, 17.748], [6.103, 2.541, 23.422], [9.876, 9.54, 22.037], [4.547, 7.903, 18.428], [2.863, 6.937, 17.886], [7.329, 2.439, 19.579], [4.956, 0.793, 23.845], [7.349, 6.049, 21.844], [6.102, 9.54, 23.426], [6.237, 1.878, 17.895], [3.23, 7.726, 20.231], [0.819, 0.913, 17.278], [0.853, 6.041, 23.418], [2.166, 2.671, 19.684], [1.758, 9.378, 19.622], [1.069, 0.765, 19.41], [3.515, 7.79, 22.313], [6.098, 6.041, 23.426], [9.857, 4.303, 16.377], [3.76, 4.862, 16.843], [8.762, 7.792, 22.327], [6.815, 4.019, 15.976], [7.348, 9.542, 21.84], [7.342, 5.912, 19.679], [4.632, 6.042, 22.026], [10.21, 4.294, 23.847], [8.503, 4.174, 20.204], [2.151, 7.794, 23.792], [6.076, 0.787, 20.133], [9.878, 6.044, 22.032], [1.982, 6.013, 19.736], [7.441, 9.635, 19.747], [3.352, 0.914, 20.293], [3.518, 4.292, 22.31], [8.704, 2.65, 18.05], [7.461, 1.063, 15.396], [2.105, 2.543, 21.828], [6.26, 4.302, 18.905], [2.151, 4.287, 23.785], [10.282, 5.554, 14.856], [3.52, 0.791, 22.311], [8.766, 4.293, 22.325], [10.211, 0.792, 23.845], [9.881, 2.544, 22.033], [0.856, 9.538, 23.418], [0.634, 7.628, 19.548], [8.768, 0.792, 22.322], [2.151, 0.788, 23.782], [0.92, 5.532, 13.104], [9.768, 7.875, 17.859], [2.102, 6.047, 21.832], [10.209, 7.789, 23.849], [7.353, 2.546, 21.839], [9.887, 7.204, 16.025], [6.325, 3.303, 12.752], [3.732, 2.487, 18.33], [8.56, 6.125, 13.707], [6.755, 10.093, 16.483], [2.518, 8.558, 13.652], [8.625, 8.201, 13.568], [5.936, 9.533, 18.312], [5.163, 3.545, 17.172], [7.053, 4.742, 14.045], [10.064, 1.415, 15.818], [4.795, 0.184, 16.463], [5.469, 7.184, 16.822], [1.721, 5.94, 15.461], [4.443, 2.601, 15.542], [1.196, 5.352, 17.912], [8.501, 2.75, 15.975], [9.509, 10.45, 14.33], [5.374, 0.016, 13.023], [3.357, 9.594, 18.449]]}, "structure_after_r2SCAN": {"cell_angstrom": [10.5, 10.5, 29.0], "elements": "O O O O Si O O Si Si Si O O Si O O O O Si Si O O O O O Si Si O Si O O O O O Si Si Si O Si Si Si Si O O O O O O Si O O O O O O O O O O Si Si Si O O Si O O Si O O O Si O O O O O Hf O O Hf O O O O Hf O O O O O O O Hf O Hf O Hf O O Hf O O Hf Hf Hf Hf O Hf Hf O O Hf O O Hf O O O O O O Hf Hf O Hf O O O O O Hf Hf Hf O O Hf O Hf O O Hf O O O O O O O Sn Hg Hg O Sn Sn O O O O O O Sn Hg Hg O", "tags": "10110100000110001001000101100101011111111000110110010101111011101001000121111222212212211111221112221112111221121212212121112112121222221221122211111111111111111111", "positions_angstrom": [[1.438, 5.911, 10.44], [8.428, 9.501, 7.297], [1.409, 2.52, 9.336], [8.805, 3.701, 13.744], [6.46, 1.243, 5.821], [6.61, 8.789, 14.823], [7.334, 5.438, 5.538], [0.918, 10.482, 6.335], [5.293, 10.36, 8.066], [8.407, 6.592, 5.996], [3.147, 2.494, 5.904], [5.918, 6.363, 13.943], [3.859, 1.104, 15.231], [2.041, 4.934, 5.874], [6.105, 4.55, 7.788], [6.341, 0.931, 7.413], [5.361, 10.208, 9.701], [0.314, 2.493, 8.148], [7.405, 8.448, 7.993], [1.893, 9.178, 10.155], [0.814, 1.424, 7.057], [8.409, 8.034, 5.166], [5.873, 8.886, 7.604], [4.555, 5.598, 9.525], [0.693, 5.272, 6.742], [6.152, 8.999, 10.498], [7.64, 3.425, 10.325], [3.574, 0.929, 5.949], [9.287, 2.164, 8.541], [5.184, 3.138, 10.064], [3.861, 0.274, 7.425], [3.612, 0.526, 13.695], [2.281, 0.068, 5.437], [0.574, 9.06, 9.11], [1.981, 5.303, 11.838], [5.519, 7.514, 15.035], [2.435, 0.9, 15.959], [0.299, 6.124, 9.364], [9.133, 3.381, 9.83], [2.597, 5.758, 16.482], [0.997, 10.111, 11.198], [7.872, 6.982, 7.488], [10.147, 10.115, 5.386], [5.003, 0.852, 5.151], [7.4, 8.474, 9.61], [10.253, 7.67, 9.358], [0.218, 3.897, 7.406], [6.296, 3.701, 11.162], [1.5, 1.096, 11.56], [9.927, 5.966, 5.971], [1.153, 6.205, 7.969], [5.166, 7.79, 10.942], [7.592, 0.254, 5.16], [0.736, 9.332, 12.64], [3.555, 4.084, 7.914], [6.15, 5.345, 11.413], [3.51, 5.928, 11.953], [4.04, 8.095, 14.769], [1.175, 2.567, 10.952], [6.264, 4.364, 6.156], [4.793, 6.195, 10.993], [10.263, 10.161, 10.082], [9.638, 4.946, 9.484], [4.898, 4.13, 8.828], [10.079, 2.871, 11.054], [6.743, 2.852, 5.706], [3.355, 4.049, 6.289], [2.103, 3.672, 11.648], [0.94, 9.397, 7.539], [4.732, 4.597, 5.6], [8.635, 9.6, 5.688], [6.861, 9.61, 11.861], [4.84, 9.532, 21.659], [8.731, 7.969, 19.675], [8.462, 9.525, 17.4], [3.473, 4.409, 19.791], [10.199, 4.233, 18.1], [7.609, 0.786, 23.419], [2.311, 9.53, 21.453], [1.069, 2.532, 23.041], [7.609, 7.788, 23.431], [9.038, 6.026, 17.99], [7.608, 4.281, 23.425], [5.166, 4.286, 23.468], [4.761, 0.689, 18.348], [5.165, 7.78, 23.47], [4.844, 2.534, 21.654], [6.205, 7.356, 19.382], [8.736, 0.742, 19.746], [0.909, 4.317, 19.727], [1.188, 2.822, 17.652], [0.755, 9.456, 17.466], [6.314, 2.533, 23.048], [10.087, 9.532, 21.662], [4.738, 7.889, 18.178], [3.172, 6.791, 17.614], [7.555, 2.375, 19.186], [5.167, 0.785, 23.47], [7.56, 6.041, 21.47], [6.312, 9.532, 23.051], [6.52, 1.699, 17.362], [3.444, 7.725, 19.875], [0.823, 0.956, 17.042], [1.064, 6.033, 23.044], [2.351, 2.696, 19.338], [1.948, 9.426, 19.313], [1.184, 0.812, 19.106], [3.726, 7.782, 21.939], [6.308, 6.033, 23.051], [9.986, 4.38, 15.954], [3.827, 4.792, 16.211], [8.973, 7.784, 21.952], [6.95, 3.974, 15.645], [7.558, 9.534, 21.466], [7.506, 5.853, 19.283], [4.843, 6.035, 21.651], [10.421, 4.286, 23.472], [8.68, 4.133, 19.783], [2.362, 7.786, 23.417], [6.223, 0.844, 19.731], [10.089, 6.036, 21.658], [2.169, 6.001, 19.386], [7.554, 9.617, 19.406], [3.497, 0.882, 19.894], [3.729, 4.284, 21.936], [8.954, 2.593, 17.599], [7.782, 0.874, 14.787], [2.316, 2.535, 21.453], [6.432, 4.252, 18.454], [2.362, 4.28, 23.41], [10.392, 5.848, 14.705], [3.731, 0.783, 21.936], [8.977, 4.285, 21.951], [10.422, 0.784, 23.47], [10.091, 2.536, 21.658], [1.067, 9.53, 23.043], [0.864, 7.648, 19.2], [8.979, 0.784, 21.948], [2.362, 0.781, 23.407], [0.917, 5.69, 12.931], [9.864, 7.989, 17.699], [2.313, 6.039, 21.457], [10.42, 7.781, 23.475], [7.564, 2.538, 21.464], [9.913, 7.499, 15.728], [6.255, 3.199, 12.664], [3.971, 2.494, 17.963], [8.614, 6.238, 13.499], [6.887, 10.283, 16.231], [2.379, 8.468, 13.745], [7.973, 8.038, 12.922], [6.056, 9.52, 17.963], [5.272, 3.545, 16.779], [7.099, 4.756, 13.783], [10.224, 1.414, 15.409], [4.88, 0.128, 16.074], [5.685, 7.082, 16.57], [1.837, 6.299, 15.192], [4.613, 2.506, 15.166], [1.354, 5.372, 17.51], [8.704, 2.773, 15.532], [9.632, 10.303, 14.066], [5.386, 0.051, 12.973], [3.508, 9.554, 18.086]]}, "run_times": ["melt and quench of 2 cells with the learned potential PET-MAD, 64 runs (164 atoms): 2,399 to 5,592 s each on 4 vCPUs (AMD EPYC, Intel Xeon).", "r²SCAN relaxation, 123 runs (164 atoms): 128 to 1,615 s each on 16 vCPUs (AMD EPYC, Intel Xeon).", "HSE06 single point, 4 runs (164 atoms): 412 to 1,012 s each on 16 vCPUs (AMD EPYC, Intel Xeon)."]}